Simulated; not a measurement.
{"formula": "Cu3ZnCr4O12", "space_group": "Im-3", "property": "band gap", "method": {"name": "HSE06, without phonons or spin–orbit coupling", "program": "dft", "known_error": "In our tests HSE06 left no gap in two magnets that are measured to have one of about 1 eV or more."}, "notes": ["The calculation keeps the crystal's symmetry, so it could miss a gap that needs orbitals or charges to order, or atoms to pair.", "The remaining notes are on the crystal's structure and ground state.", "r²SCAN binds monovalent Cu in oxides too weakly against divalent Cu and the metal, by about 0.1 eV for each Cu atom in our test against measurement. So it makes Cu₂O unstable against CuO and Cu, though the real one is stable.", "r²SCAN+U can choose the wrong magnetic order, or give one to a crystal that really has none."], "caution": "Some of these results are doubtful; see the notes after them.", "structure": {"cell": {"a": 7.201}, "sites": [["Cu", "6b", 0, 0.5, 0.5], ["Zn", "2a", 0, 0, 0], ["Cr", "8c", 0.25, 0.25, 0.25], ["O", "24g", 0, 0.1724, 0.308]], "relaxed_in": "r²SCAN+U (U = 1 eV on Cr)", "starting_structure": "a calculated one from the Alexandria database"}, "values": {"band_gap_eV": 0.0, "sizes_of_the_largest_moments_within_atomic_spheres_μB": {"Cr": 2.27}}, "ground_state": {"method": "r²SCAN+U", "program": "dft", "energy_above_hull_meV_per_atom": 89, "band_gap_eV": 0.0, "magnetic_order": "antiferromagnetic"}, "notes_on_the_results": {"notes": ["Those differ slightly, which adds to the error of any difference between the runs, and can by itself fail a check.", "HSE06's run for the gap ends with other moments than the ground state's: the net moment per formula unit goes from 0.00 to 1.00 μB.", "The remaining notes are on the crystal's structure and ground state.", "The ground state's Fermi level lies about 0.2 eV below a gap of about 0.5 eV, with 2 holes between them for every 40 atoms.", "The crystal comes out as a metal with its U, which suits insulators: a U favours moments, and an order of charges or orbitals that would open a gap can be missed."]}, "run_times": {"this_property": ["HSE06 single point with band energies (40 atoms, 54 k-points, bands at 5 k-points, spin-polarised): 4.3 min on 32 vCPUs (Intel Xeon).", "PBEsol+U single point, 6 runs (40 atoms, 2×2×2 k-mesh, spin-polarised): 6 to 37 s each on 4 vCPUs, summing to 2.0 min.", "PBEsol+U search for the lowest filling of the orbitals (40 atoms, 2×2×2 k-mesh, spin-polarised, light settings): 2.8 min on 4 vCPUs (Intel Xeon).", "HSE06 single point with band energies (40 atoms, 54 k-points, bands at 5 k-points, spin-polarised): 14 min on 32 vCPUs (Intel Xeon).", "Together these used 10 vCPU-hours."]}}